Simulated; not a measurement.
{"formula": "SrMnBr4", "space_group": "Cccm", "property": "magnetic ground state among collinear orders", "method": {"name": "r²SCAN+U+rVV10 (U = 1.7 eV on Mn)", "program": "dft", "known_error": "On oxides and halides with a U in our tests, it told rightly whether a magnet has a net moment or is an antiferromagnet in 158 of 184, missed measured ordered moments by 0.3 μB on average, and gave an order to 10 of 11 that really have none. Its competing phases and elements may have used any of our builds. Put on one zero, their energies agreed within 0.13 meV per atom in nine of ten, but about one magnetic run in fifty ended in another state."}, "notes": ["The moments are spins alone, and a site's is that within a sphere whose radius is about 0.4 of its atom's shortest bond.", "A label such as Br2 counts that element's sites, in the structure's order.", "In our tests on five chlorides and bromides, the gap in r²SCAN with a U was up to 1.5 eV too narrow."], "caution": "Some of these results are doubtful; see the notes after them.", "structure": {"cell": {"a": 8.916, "b": 11.74, "c": 7.951}, "sites": [["Sr", "4e", 0.25, 0.25, 0], ["Mn", "4a", 0, 0, 0.25], ["Br", "8h", 0, 0.23, 0.25], ["Br", "8l", 0.2109, -0.0064, 0]], "relaxed_in": "r²SCAN+U+rVV10 (U = 1.7 eV on Mn)", "starting_structure": "a calculated one from the Alexandria database"}, "values": {"magnetic_order": "antiferromagnetic", "kind_of_order_is_decided_in_this_method": false, "net_moment_μB_per_formula_unit": 0.0, "site_moments_μB": {"Mn": [4.58, -4.58], "Br2": [0.04, -0.04]}, "list_of_orders": [{"order": "the ground state's order (spins opposed in none of the Mn–Mn pairs at 3.98 Å and all at 7.37 Å)", "energy_meV_per_magnetic_atom": -0.4}, {"order": "spins opposed in none of the Mn–Mn pairs at 3.98 Å and half at 7.37 Å", "energy_meV_per_magnetic_atom": -0.2}, {"order": "spins opposed in half of the Mn–Mn pairs at 3.98 Å and half at 7.37 Å", "energy_meV_per_magnetic_atom": 0.0}, {"order": "spins opposed in half of the Mn–Mn pairs at 3.98 Å and all at 7.37 Å", "energy_meV_per_magnetic_atom": 0.0}, {"order": "parallel spins", "energy_meV_per_magnetic_atom": 0}, {"order": "spins opposed in all of the Mn–Mn pairs at 3.98 Å and none at 7.37 Å", "energy_meV_per_magnetic_atom": 0.8}]}, "ground_state": {"method": "r²SCAN+U+rVV10", "program": "dft", "energy_above_hull_meV_per_atom": 71}, "notes_on_the_results": {"notes": ["By their coarse meshes of k-points, the list's energies can be several meV off.", "The magnetic order is undecided, since the lowest states are too close to rank with confidence. One of them has a net moment of 5.0 μB per formula unit, and the values are for another. Spins are parallel out to 3.98 Å, and opposed in all of the Mn–Mn pairs at 7.37 Å and in none at 7.95 Å. The spins form alternating (010) layers, 5.9 Å apart.", "This is the lowest state found from nine collinear starts. The list's distances and energies, per Mn, are from rougher runs with fewer k-points, on the structure relaxed from parallel spins. With the full k-points, and relaxed only where that promised a gain, this state lies 0.4 meV per Mn below parallel spins. Relaxing this order promised next to no gain, so its structure is the one to which the parallel start relaxed. The gap depends on the order: in r²SCAN+U+rVV10 and on the same k-points, another state, with a net moment of 5.0 μB per formula unit, has a gap that is 0.08 eV narrower. In the rougher runs, an opposed order at 0.0 meV per Mn has a gap in r²SCAN+U+rVV10 that is 0.23 eV wider than parallel spins'. The list leaves out further states, from 0.0 up."]}}